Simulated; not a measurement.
{"formula": "KLuGeS3", "space_group": "P2_1/m", "property": "orbital make-up of the electronic states", "method": {"name": "r²SCAN+rVV10, with Löwdin's projections of the states", "program": "our DFT code", "known_error": "In our tests on 61 crystals, our DFT code and VASP agreed within 0.05 eV on a centre and 1 point on a share nine times in ten, but another choice of orbitals often changes a share by 10 to 60% of itself, and typically moves a centre by 0.1 eV, or by 0.3 for an early metal's d and 0.7 for a metal's p."}, "notes": ["Our DFT code projects the states on free atoms' orbitals, made orthogonal by Löwdin's method, and our own script averages over energy, so counts and shares are approximate.", "A shell's centre is the mean energy of the middle 80% of its filled states, over all its element's atoms, and its marks are the means around their 10% and 90% points. Its count includes its share of the bonds, so a formally empty shell has one too.", "Energies are from the valence-band top, and states are counted down to −12 eV, or −17 for K 3p, Lu 5d, Ge 4s, Ge 4p and S 3p. A shell may have gaps between its marks, so its centre is a mean and needn't be a level. Weight in a distant band can pull a mark far out, and the centre too.", "The shares of the highest filled and the lowest empty state are means over any states that are degenerate with them. Those within 0.3 eV can differ, since a flatter band nearby can outweigh that state.", "The rest of the states lies in shells that aren't named, such as most elements' outer s, or in no orbital, as between the atoms. Most metals' empty p shells aren't projected on, so their neighbours' counts and shares take in part of that weight.", "The d shell of Lu is wide enough to take in part of the neighbours' states, so its weight in the filled states can be too high.", "r²SCAN puts Lu's filled 4f levels too high, so their centre is too shallow.", "These states are calculated without spin–orbit coupling, which would split Lu 4f.", "The remaining notes are on the crystal's structure and ground state.", "The gap in r²SCAN+rVV10 is typically 20 to 30% too narrow, by our tests."], "values": {"filled_shells": {"K 3p": {"electrons_per_atom": 6.0, "centre_eV": -13.96, "lower_mark_eV": -14.1, "upper_mark_eV": -13.7}, "Lu 5d": {"electrons_per_atom": 1.9, "centre_eV": null, "lower_mark_eV": null, "upper_mark_eV": -1.9}, "Lu 4f": {"electrons_per_atom": 14.0, "centre_eV": -4.32, "lower_mark_eV": -4.4, "upper_mark_eV": -4.2}, "Ge 4s": {"electrons_per_atom": 1.6, "centre_eV": -7.36, "lower_mark_eV": -13.3, "upper_mark_eV": -0.9}, "Ge 4p": {"electrons_per_atom": 2.1, "centre_eV": null, "lower_mark_eV": null, "upper_mark_eV": -1.3}, "S 3p": {"electrons_per_atom": 4.7, "centre_eV": -2.74, "lower_mark_eV": -4.7, "upper_mark_eV": -1.3}}, "shares_within_0.3_eV_of_the_valence_band_top_percent": {"S 3p": 53, "Ge 4s": 27, "Ge 4p": 11, "Lu 5d": 4, "the rest": 5}, "shares_within_0.3_eV_of_the_conduction_band_bottom_percent": {"Ge 4p": 48, "S 3p": 17, "Ge 4s": 15, "Lu 5d": 3, "the rest": 17}, "shares_of_the_highest_filled_state_percent": {"S 3p": 56, "Ge 4s": 26, "Ge 4p": 9, "Lu 5d": 4, "the rest": 4}, "shares_of_the_lowest_empty_state_percent": {"Ge 4p": 48, "S 3p": 14, "Ge 4s": 13, "Lu 5d": 3, "the rest": 23}}, "structure": {"cell": {"a": 8.083, "b": 3.811, "c": 10.443, "beta": 108.72}, "sites": [["K", "2e", 0.2307, 0.25, 0.2738], ["Lu", "2e", 0.6353, 0.25, 0.1538], ["Ge", "2e", 0.135, 0.25, 0.5595], ["S", "2e", 0.1142, 0.25, 0.7753], ["S", "2e", 0.6045, 0.25, 0.8951], ["S", "2e", 0.6611, 0.25, 0.4185]], "relaxed_in": "r²SCAN+rVV10", "starting_structure": "a calculated one from the Open Quantum Materials Database"}, "ground_state": {"method": "r²SCAN+rVV10", "program": "our DFT code", "energy_above_hull_meV_per_atom": 35, "magnetic_order": "none"}, "notes_on_the_results": {"notes": ["Part of Lu 5d lies far down, among the s bands, which pull its lower mark down to −12.6 eV, and can pull its centre too, which comes out at −4.50 eV, so neither is given as a value.", "Part of Ge 4p lies far down, among the s bands, which pull its lower mark down to −12.8 eV, and can pull its centre too, which comes out at −4.76 eV, so neither is given as a value.", "The highest energy at which K 3p holds most of the states is −13.70 eV, with no empty range between that and the next filled states."]}, "run_times": {"this_property": ["Our DFT code, r²SCAN+rVV10 single point with density of states (12 atoms, 84 k-points, 720-point k-mesh for the density of states): 50 s on 16 vCPUs (Intel Xeon)."]}}